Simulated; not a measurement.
{"formula": "SiSe2", "space_group": "Ibam", "property": "relaxed structure and ground state", "method": {"name": "RPBE", "program": "dft", "in_general": "The crystal is relaxed with density functional theory in a plane-wave PAW code, using RPBE, a GGA functional, with spin. DFT starts from a learned potential's guess (PET-MAD or PET-OMat) where that lies near the starting structure, and from the starting structure too where the guess goes far. A few collinear magnetic orders are tried wherever a moment survives, and the relaxation keeps the starting symmetry unless such an order lowers it. All this is at 0 K, for perfectly ordered crystals, without zero-point energy, spin–orbit coupling, a Hubbard U or long-range dispersion forces."}, "caution": "Some of these results are doubtful; see the notes after them.", "structure": {"cell": {"a": 7.404, "b": 13.01, "c": 5.978}, "sites": [["Si", "4a", 0, 0, 0.25], ["Se", "8j", 0.1689, 0.0958, 0]], "relaxed_in": "RPBE", "starting_structure": "a measured one from the Crystallography Open Database", "before_relaxation": {"space_group": "Ibam", "cell": {"a": 5.998, "b": 9.669, "c": 5.851}, "sites": [["Si", "4a", 0, 0, 0.25], ["Se", "8j", 0.2116, 0.1234, 0]]}}, "values": {"volume_Å3_per_atom": 47.98, "density_g_per_cm3": 2.15, "formation_energy_eV_per_atom": -0.491, "band_gap_eV": 2.44, "least_direct_gap_eV": 2.69, "magnetic_order": "none"}, "measured": ["Measured at an unlisted temperature: a = 5.998 Å, b = 9.669 Å and c = 5.851 Å (Peters and Krebs, Acta Crystallographica B 38, 1270, 1982; COD 2107125). The relaxed volume is 69.7% larger. In the measured cell, the relaxed fractional coordinates put every atom within 0.37 Å of its measured place."], "notes_on_the_results": {"notes": ["Relaxed SiSe₂: space group Ibam, 6 atoms in the primitive cell, 47.98 Å³ per atom, 2.15 g/cm³", "Neighbours: Si has 4 Se at 2.31 Å [SiSe₄ tetrahedron, angles 100 to 115°]. Se has 2 Si at 2.31 Å (80° apart). The shortest Si–Si distance is 2.99 Å.", "The strongest bonds, judged by their lengths, form chains, and the shortest contact between those is Se–Se at 5.15 Å.", "DFT ends in this structure from a learned potential's guess, which lay near the starting structure.", "Formation energy: −0.491 eV per atom, from Si (space group Fd-3m) and trigonal Se (space group P3_121).", "Magnetism: no moments survive from a start with parallel spins.", "Band gap (RPBE): 2.44 eV, indirect, from the zone-boundary point k = (0.5, 0.5, 0) to a point near k = (0, 1, 0.34). The least direct gap is 2.69 eV, at the zone-boundary point k = (0, 1, 0). Here k is in the reciprocal axes of the conventional cell."], "on_the_method": {"caveats": ["Its layers, chains or molecules are all but unbound in this functional, so its volume probably depends on where the relaxation stopped."]}}, "run_times": {"this_calculation": ["RPBE single point (6 atoms, 48 k-points, spin-polarised): 6 s on 4 vCPUs (Intel Xeon).", "RPBE relaxation, 3 runs (6 atoms): from 5 s (32 k-points, 2 steps) to 18 s (48 k-points, 11 steps) on 4 vCPUs (Intel Xeon), summing to 33 s.", "RPBE single point with band energies, 2 runs (6 atoms, 32 k-points): 6 s (bands at 18 k-points) and 11 s (bands at 64 k-points) on 4 vCPUs (Intel Xeon).", "Together these used 3.7 vCPU-minutes."]}}